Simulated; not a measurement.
{"formula": "Sc3SeS3", "space_group": "I4_132", "property": "electric field gradients and quadrupole couplings", "method": {"name": "r²SCAN", "program": "dft", "known_error": "In our tests on 74 crystals, 83 quadrupole couplings of various elements lay typically 10% from the measured ones, and within 25% four times in five, though small ones can be far off."}, "notes": ["The gradients are for atoms at rest. Vzz is the tensor's principal value of largest size. A coupling is the size of eQVzz/h, for the isotope's tabulated quadrupole moment Q (Stone, IAEA, INDC(NDS)-0833, 2021)."], "caution": "Some of these results are doubtful; see the notes after them.", "values": {"sites": {"Sc": {"Vzz_1e21_V_per_m2": -2.24, "asymmetry": 0.09, "Vzz_axis": "along ⟨100⟩ (towards a neighbouring S)", "isotope": "45Sc", "quadrupole_coupling_size_MHz": 11.9, "highest_NQR_line_MHz": 2.55}, "Se": {"Vzz_1e21_V_per_m2": 1.28, "asymmetry": 0.0}, "S": {"Vzz_1e21_V_per_m2": 1.0, "asymmetry": 0.74, "isotope": "33S", "quadrupole_coupling_size_MHz": 1.67, "highest_NQR_line_MHz": 0.911}}}, "structure": {"cell": {"a": 10.58}, "sites": [["Sc", "24g", 0.125, 0.1358, 0.3858], ["Se", "8a", 0.125, 0.125, 0.125], ["S", "24h", 0.125, 0.3694, 0.8806]], "relaxed_in": "r²SCAN", "starting_structure": "a calculated one from the Alexandria database"}, "ground_state": {"method": "r²SCAN", "program": "dft", "energy_above_hull_meV_per_atom": 48, "magnetic_order": "none"}, "notes_on_the_results": {"notes": ["Among the atoms of Sc, Vzz lies along 12 different directions.", "At Se and S, a coarser mesh of k-points may change the gradient by up to a quarter, or by 0.04 × 10²¹ V/m² where it is small.", "The remaining notes are on the crystal's structure and ground state.", "The ground state's Fermi level lies about 1.0 eV above a gap of about 1.3 eV, with 4 electrons between them for every 28 atoms."]}, "run_times": {"this_property": ["r²SCAN single point with electric field gradients (28 atoms, 6×6×6 k-mesh): 17 s on 16 vCPUs (AMD EPYC).", "r²SCAN single point with electric field gradients (28 atoms, 5×5×5 k-mesh): 26 s on 4 vCPUs (AMD EPYC).", "Together these used 6.3 vCPU-minutes."]}}